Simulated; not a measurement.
{"formula": "Ta6SnSb", "space_group": "Pm-3", "property": "Mössbauer parameters", "of": {"nucleus": "119Sn"}, "method": {"name": "r²SCAN", "program": "dft", "known_error": "In our tests its isomer shifts missed 27 measured ones by 0.12 mm/s on average, and its splittings were typically a quarter off, and too large for tin(II)."}, "notes": ["The parameters are for atoms at rest. Velocities are for the γ ray of 23.87 keV.", "The isomer shift is against CaSnO₃ or SnO₂, from the density at the nucleus by a straight line that is fitted to the measured shifts of 27 sites. How well it ranks similar crystals hasn't been tested.", "The values leave out spin–orbit coupling."], "values": {"sites": {"Sn": {"isomer_shift_mm_per_s": 1.24, "quadrupole_splitting_mm_per_s": 0}}}, "structure": {"cell": {"a": 5.282}, "sites": [["Ta", "6f", 0.2511, 0, 0.5], ["Sn", "1a", 0, 0, 0], ["Sb", "1b", 0.5, 0.5, 0.5]], "relaxed_in": "r²SCAN", "starting_structure": "a calculated one from the Open Quantum Materials Database"}, "ground_state": {"method": "r²SCAN", "program": "dft", "energy_above_hull_meV_per_atom": 0, "magnetic_order": "none"}, "notes_on_the_results": {"notes": ["By Löwdin's projections, Sn's valence shell holds 1.21 s and 3.14 p electrons. These counts move charge from anions to cations, so they compare only between sites with like neighbours, and to about 0.03 electron. In a few test crystals an s electron was worth about +3.6 mm/s of shift, and a p electron −0.4."]}, "run_times": {"this_property": ["r²SCAN single point with electric field gradients (8 atoms, 2,662 k-points): 8 s on 16 vCPUs (AMD EPYC).", "r²SCAN single point with electric field gradients (8 atoms, 1,372 k-points): 17 s on 4 vCPUs (AMD EPYC).", "r²SCAN single point (8 atoms, 686 k-points): 16 s on 4 vCPUs (AMD EPYC).", "Together these used 4.3 vCPU-minutes."]}}